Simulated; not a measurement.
{"fragment": "Mo((CH3)3CN)(NH)", "formula": "MoC4H10N2", "face": "β-Mo₂N(001)", "about": "Part of a network of reactions for the thermal atomic layer deposition of Mo2N on itself. The slab was cut from the crystal at rev-vdW-DF2's lattice (a = 4.244, c = 7.987 Å), and is 10.3 Å thick, with its lowest 67% of atoms held and Mo and N outermost. In rev-vdW-DF2 it had the lowest surface energy of 12 endings with the film's own formula, of 8 low-index faces that aren't polar, each in its smallest cell. In rev-vdW-DF2's tests of this slab with Cl, CO and an adatom, a finer k-mesh than the energies' moved an energy of adsorption by up to 0.03 eV (1.3%), a wider cell (where the site was the same) by 0.01 eV (0.4%), and more held layers by 0.01 eV (0.6%), where the percentages are of those energies' mean size. In rev-vdW-DF2 3.5% of the bulk crystal's phonon modes are imaginary, down to 125i cm⁻¹, so it may distort, though this slab didn't. By that functional's static energies this ending would take up more N wherever the film is stable, so a lone fragment here binds to a face that would probably be partly covered. Vibrations are taken on a rigid slab, so by the reduced mass the stretch of a bond to one of its N, other than H's, can be a quarter or more too low. The film is taken to be this form of the crystal, though it may grow in another, or be amorphous.", "method": "Plane-wave PAW DFT. rev-vdW-DF2 made the structures and vibrations, from starts that learned potentials proposed, and r²SCAN+rVV10, optB88-vdW and RPBE are single points on those structures. optB88-vdW is close kin to rev-vdW-DF2, so their agreement shows little, and RPBE has no dispersion, so it binds large fragments too weakly. A star marks what is adsorbed. Each fragment is alone in its cell on a clean face, where a film that grows is crowded and rough. Energies are electronic, with no zero-point energy unless they say so. The slab is Mo72N36, with its lowest 72 atoms held, in a cell of 1.08 nm² by 27.5 Å, with a dipole correction. Its k-mesh is 2×2 shifted for structures and 3×3 shifted for energies, which are extrapolated from a Gaussian smearing of 0.2 eV. Each energy had a search for lower electronic states. rev-vdW-DF2's also tested for a magnet, and the other methods have spin only where it found one. Free molecules and solids were relaxed in rev-vdW-DF2 too, in cells and meshes of their own, and each method has one cutoff for them and the slab. Atoms count as bonded within 1.22 times the sum of their covalent radii plus 0.1 Å, and hollows of different stacking aren't told apart. Wavenumbers are with the slab held still, so by the reduced mass the stretch of a bond to one of its atoms is too low, by up to about half where that atom is much the lighter.", "search": "The learned potential PET-MAD relaxed 112 starts, which were made by docking it at random sites. It then tried 96 changes to the lowest. Another learned potential relaxed 144 more starts. DFT relaxed 3 of the proposed structures.", "known_errors": ["Against 9 binding energies of H, O and small molecules on Ru, Rh and Ir, derived from measurements, the mean absolute error was 0.33 eV (29% of the mean size) in rev-vdW-DF2, 0.49 (43%) in r²SCAN+rVV10, 0.33 (29%) in optB88-vdW and 0.29 (25%) in RPBE. In rev-vdW-DF2, all of them were too strong. RPBE's error is mostly that of NH₃ and two alkanes, which it binds too weakly or not at all. In rev-vdW-DF2, 7 differences between them of over 0.2 eV (0.61 on average) were 25% off, and 100% had the right sign. So rev-vdW-DF2 missed our pass mark (0.2 eV and 25%, with differences under 50% off and 85% right in sign). Trends between faces are barely tested. No measured case had a halogen, a precursor or a large ligand, or was on Mo or a compound.", "In all 26 whole reactions that were checked against tabulated enthalpies (of metal halides, carbonyls and RuO₄), all four methods put the way from the gaseous precursor to the film too far uphill, by a mean 1.6 to 1.9 eV a molecule (47% to 57% of the mean size). Their spread doesn't show this error, and how it's shared among the steps is unknown.", "A random 75 early fragments were searched again, about three times as hard and from another seed. In rev-vdW-DF2 that found a state over 0.1 eV lower (3% of a mean formation energy) in 6 of them, by at most 0.8 eV. The larger ones among them had had about 50 to 65 starts on PET-MAD, where later ones have 112."], "first_starts_that_became_something_else_on_PET-MAD": {"MoH((CH3)3CN)N*": 1}, "formation_energy_eV": {"reaction": "Mo(solid) + 4 CH4(g) + 2 NH3(g) → Mo((CH3)3CN)(NH)* + 6 H2(g)", "rev-vdW-DF2": 1.32, "r²SCAN+rVV10": 1.6, "optB88-vdW": 1.11, "RPBE": 3.6, "range": "2.49 eV, 131% of their mean size (0.49 eV without RPBE)", "signs": "agree"}, "in_rev-vdW-DF2": {"bonded": "Mo to 4 Mo; N to 1 Mo (×2)", "bonds_to_the_slab_Å": {"Mo1–Mo(s)": [2.66, 2.67, 2.76, 2.77], "N15–Mo(s)": [2.07], "N16–Mo(s)": [2.07]}, "own_bonds_Å": {"C2–C6": 1.54, "C6–C7": 1.54, "C6–C11": 1.54, "Mo1–N15": 1.92, "C6–N15": 1.46, "Mo1–N16": 1.9}, "bader_charge_e": -0.82, "bader_charges_e": {"Mo1": 0.86, "C2": 0.01, "C6": 0.39, "C7": 0.01, "C11": 0.01, "N15": -1.15, "N16": -1.21}, "work_function_eV": {"clean": 4.15, "with_it": 3.56}, "d_band_centre_of_the_bonded_atoms_when_clean_eV": -0.3, "largest_move_of_a_slab_atom_Å": 0.13, "wavenumbers_cm-1": "43 67 74 118 139 186 201 210 229 247 277 299 311 353 383 398 447 501 511 589 678 713 773 878 887 920 981 1010 1021 1162 1188 1192 1297 1311 1349 1404 1418 1424 1426 1442 1451 2792 2814 2923 2962 2967 2990 3001 3016 3017 3432", "poses_and_their_eV_above_it_on_the_structures_mesh": [["Mo to 4 Mo; N to 1 Mo (×2)", 0.0], ["Mo to 4 Mo; N to 1 Mo (×2)", 0.16]], "structure_Å": "Mo1 0.00 0.00 1.53; C2 1.34 1.50 4.23; H3 1.78 1.98 5.12; H4 1.52 0.41 4.30; H5 0.26 1.68 4.24; C6 1.96 2.04 2.93; C7 3.47 1.77 2.93; H8 3.96 2.22 3.80; H9 3.68 0.69 2.92; H10 3.93 2.23 2.03; C11 1.69 3.55 2.83; H12 2.22 3.96 1.95; H13 2.09 4.09 3.71; H14 0.61 3.75 2.75; N15 1.33 1.35 1.81; N16 -1.34 -1.32 1.84; H17 -1.88 -1.82 2.54; Mo(s) -1.53 -1.51 -0.21; Mo(s) 1.50 1.50 -0.25; Mo(s) -1.44 1.40 -0.23; Mo(s) 1.39 -1.44 -0.22"}, "doubts": ["Some of these results are doubtful; see the notes after them."], "notes_on_the_results": {"doubts": ["It had the program's warning on its electronic state: density in vacuum."]}, "run_times": ["a search for a fragment's poses with the learned potential PET-MAD (125 atoms): 1,219 s on 16 vCPUs (AMD EPYC).", "relaxations with a learned potential, and not DFT (125 atoms): 48 s on one shared H100.", "rev-vdW-DF2 relaxation of a slab, 4 runs (108 to 125 atoms): 56 to 504 s each on 16 vCPUs (AMD EPYC).", "rev-vdW-DF2 single point on a slab, with a search for lower electronic states, 3 runs (108 to 125 atoms): 31 to 1,487 s each on 16 vCPUs (AMD EPYC, Intel Xeon).", "r²SCAN+rVV10 single point on a slab, with a search for lower electronic states, 2 runs (108 to 125 atoms): 227 to 448 s each on 16 vCPUs (AMD EPYC, Intel Xeon).", "optB88-vdW single point on a slab, with a search for lower electronic states, 2 runs (108 to 125 atoms): 95 to 124 s each on 16 vCPUs (Intel Xeon).", "RPBE single point on a slab, with a search for lower electronic states, 2 runs (108 to 125 atoms): 122 to 144 s each on 16 vCPUs (Intel Xeon).", "rev-vdW-DF2 force constants of an adsorbate by finite differences in the DFT code, 3 runs (125 atoms): 921 to 2,244 s each on 16 vCPUs (AMD EPYC, Intel Xeon)."]}